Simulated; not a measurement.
{"material": "amorphous As₆Se₈₇Te₇", "nominal_atomic_percent": {"As": 6.0, "Se": 87.0, "Te": 7.0}, "how_its_cells_were_made": "A learned potential (a NEP) cooled 6 melts of about 100 atoms (starting temperature 1200 K) at 0.7 K/ps, under 0.3 GPa, and another, PET-MAD, annealed them. VASP, in r²SCAN+rVV10 without spin, then relaxed each glass's atoms and volume at 0 K. The melts were cooled under a load, which was chosen to bring six trial glasses near their measured densities. So fast a quench leaves more disorder than a real glass has, and the composition may really crystallise or unmix.", "cell": "Number 3 of 6. One cell's values scatter about the glass's.", "atoms_in_the_cell": {"As": 6, "Se": 87, "Te": 7}, "structure": {"method": "A learned potential's quench, last relaxed in r²SCAN+rVV10 by our DFT code.", "cubic_cell_side_angstrom": 14.709, "positions_angstrom": {"As": [[13.55, 7.67, 7.8], [7.38, 9.78, 0.53], [9.51, 12.7, 1.87], [8.71, 7.51, 12.66], [2.55, 13.38, 1.04], [0.72, 5.05, 8.85]], "Se": [[0.08, 7.19, 9.85], [10.02, 12.81, 14.22], [1.86, 7.0, 5.8], [12.99, 4.04, 0.17], [2.82, 8.63, 14.11], [12.44, 3.16, 9.18], [12.74, 7.59, 4.79], [5.67, 6.96, 6.53], [14.37, 7.46, 1.12], [4.53, 4.0, 12.03], [9.69, 4.09, 2.17], [13.87, 1.87, 7.74], [7.04, 3.78, 5.33], [10.54, 1.77, 14.29], [14.16, 11.87, 14.48], [3.1, 1.99, 7.1], [6.96, 1.46, 0.11], [6.31, 11.94, 0.22], [9.18, 2.99, 5.86], [9.75, 13.11, 10.68], [2.7, 5.64, 7.52], [3.65, 9.53, 4.53], [6.51, 6.67, 13.3], [11.97, 9.68, 4.02], [4.92, 13.03, 11.51], [4.11, 3.76, 9.77], [9.91, 11.44, 6.83], [13.44, 8.04, 13.72], [0.28, 5.25, 0.79], [2.1, 11.14, 1.71], [3.33, 11.32, 11.65], [13.02, 10.74, 9.18], [4.68, 0.88, 14.57], [9.15, 10.33, 2.05], [7.53, 7.14, 3.32], [14.44, 2.24, 14.49], [10.01, 1.81, 1.94], [12.94, 13.31, 3.7], [11.77, 4.88, 2.96], [6.26, 12.54, 8.23], [9.32, 10.92, 11.48], [8.78, 2.53, 9.47], [8.37, 14.58, 11.93], [11.56, 0.12, 4.98], [7.5, 3.48, 13.81], [3.89, 11.48, 3.32], [1.23, 5.71, 3.94], [7.18, 13.32, 1.91], [11.28, 7.75, 8.63], [2.07, 7.04, 12.52], [5.66, 7.46, 10.37], [6.44, 10.64, 6.84], [2.69, 1.82, 9.38], [7.12, 1.2, 10.44], [14.24, 10.29, 11.12], [6.78, 11.6, 4.72], [6.66, 2.51, 3.33], [3.28, 5.72, 2.72], [5.99, 8.41, 2.07], [9.05, 1.29, 7.45], [13.94, 0.04, 2.17], [9.9, 7.03, 14.7], [11.7, 14.47, 14.36], [11.75, 1.48, 10.72], [3.47, 3.6, 1.8], [4.54, 9.67, 12.92], [2.6, 4.85, 13.15], [11.04, 6.0, 4.97], [11.4, 8.86, 14.54], [4.34, 2.13, 3.43], [4.23, 13.27, 7.19], [6.14, 9.74, 9.85], [9.28, 5.59, 11.27], [1.04, 13.63, 13.94], [1.12, 13.46, 8.5], [6.83, 5.34, 0.49], [0.32, 2.45, 12.22], [12.91, 11.65, 12.59], [1.5, 0.12, 2.78], [8.47, 9.77, 9.63], [5.03, 0.73, 6.65], [7.53, 8.03, 5.47], [13.71, 5.3, 7.19], [12.06, 11.1, 5.92], [4.13, 0.39, 12.33], [0.59, 11.54, 5.36], [13.91, 0.64, 11.25]], "Te": [[13.3, 13.25, 8.71], [1.32, 13.93, 5.97], [11.65, 6.34, 10.76], [2.34, 10.27, 6.65], [12.91, 2.18, 5.41], [8.74, 13.14, 5.34], [6.88, 6.12, 8.6]]}}, "density": {"method": "The volume that VASP's r²SCAN+rVV10 gave after the learned potential's quench.", "known_error": "It was about 4% under the measured density in 32 chalcogenide glasses and films.", "g_per_cm3": 4.29}, "thermal_conductivity": {"method": "Calculated by the harmonic theory of Allen and Feldman, in r²SCAN+rVV10 without spin, by our plane-wave PAW DFT code. That relaxed the cell's atoms again at its volume, to 0.003 eV/Å, and found its force constants by perturbation theory, at 300 eV and Γ. They were interpolated to 4×4×4 wavevectors, with the long-ranged forces of the Born charges. A mode's diffusivity sums its couplings to the others by the heat flux, and we gave that sum's delta function a Gaussian's standard deviation of 0.33 meV, which is four spacings of the lower half of the modes. The modes have Bose–Einstein statistics, and the structure is frozen at every temperature. Anharmonicity, the long free paths of sound waves, any electrons' heat and a film's interfaces are left out.", "known_error": "It usually reads low, and it failed its check on changes. For about 35 chalcogenide glasses and films at room temperature, it gave a median of about 0.75 of the measured value, and 0.6 to 1.15 for eight in ten. Most bulk selenides read about 0.7, as did Ge₂Sb₂Te₅, the best-measured film, while one laboratory's films and two Te-rich glasses mostly read high. It followed the changes among bulk Ge–Ga–Se glasses, but among like tellurides it did worse than assuming none. Other temperatures are unchecked, and many such glasses soften or crystallise below 600 K.", "at_300_k_w_per_m_k": 0.128, "along_x_y_and_z_at_300_k_w_per_m_k": [0.108, 0.132, 0.143], "by_temperature_w_per_m_k": {"100 K": 0.119, "150 K": 0.124, "200 K": 0.126, "250 K": 0.127, "300 K": 0.128, "400 K": 0.128, "500 K": 0.129, "600 K": 0.129}}, "dielectric_response": {"method": "Perturbation theory in r²SCAN+rVV10 by our DFT code, on one shifted k-point, with the ions' part from the harmonic modes at Γ. One soft mode can dominate that part in a cell.", "known_error": "These weren't checked against measurements, and defect levels in a quenched cell's gap can inflate them. In 99 chalcogenide cells the electronic constant was a median 6% above that of a method in VASP, and the static one 9%. In this cell, the program warned that the k-points may be too few for this response.", "electronic_dielectric_constant": 7.74, "static_dielectric_constant": 9.46, "mean_born_charges_e": {"As": 1.7, "Se": -0.15, "Te": 0.41}}, "run_times": ["r²SCAN+rVV10 relaxation, perturbation theory with a field and Allen–Feldman sums in our DFT code (100 atoms): 1,710 s on 16 vCPUs (AMD EPYC)."]}